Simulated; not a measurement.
{"step": "CH3CCHC(CH2)O* → CH2C(O)CHC* + CH3*", "face": "Ni₂Al₃(10-11)", "about": "Part of a network of reactions for the thermal atomic layer deposition of Ni2Al3 on itself. The slab was cut from the crystal at rev-vdW-DF2's lattice (a = 4.023, c = 4.895 Å), and is 8.5 Å thick, with its lowest 56% of atoms held and Al outermost. In rev-vdW-DF2 it had the lowest surface energy of 27 endings of 9 low-index faces that aren't polar, each in its smallest cell, at chemical potentials midway between those of the film's equilibria with its two neighbouring solids. In rev-vdW-DF2's tests of this slab with Cl, CO and an adatom, a finer k-mesh than the energies' moved an energy of adsorption by up to 0.01 eV (0.9%), a wider cell (where the site was the same) by 0.01 eV (0.9%), and more held layers by 0.04 eV (2.9%), where the percentages are of those energies' mean size.", "method": "Plane-wave PAW DFT in our DFT code. rev-vdW-DF2 made the structures and vibrations, from starts that learned potentials proposed, and r²SCAN+rVV10, optB88-vdW and RPBE are single points on those structures. optB88-vdW is close kin to rev-vdW-DF2, so their agreement shows little, and RPBE has no dispersion, so it binds large fragments too weakly. A star marks what is adsorbed. Each fragment is alone in its cell on a clean face, where a film that grows is crowded and rough. Energies are electronic, with no zero-point energy unless they say so. The slab is Al60Ni30, with its lowest 50 atoms held, in a cell of 1.21 nm² by 25 Å, with a dipole correction. Its k-mesh is 2×2 shifted for structures and 3×3 for energies, which are extrapolated from a Gaussian smearing of 0.2 eV. Each energy had a search for lower electronic states. rev-vdW-DF2's also tested for a magnet, and the other methods have spin only where it found one. Wavenumbers are with the slab held still, so by the reduced mass the stretch of a bond to one of its atoms is too low, by up to about half where that atom is much the lighter. Reactants and products are each at their lowest found, and apart, from runs that aren't among those timed here. Atoms count as bonded within 1.22 times the sum of their covalent radii plus 0.1 Å, and hollows of different stacking aren't told apart.", "search": "The learned potential PET-MAD began 18 scans and 40 guesses with the bonds half made, and refined the lowest, which it also tried at 24 other places. Another learned potential climbed from 32 copies of the lowest tops. DFT tried 3 of the lowest paths, and a lower one may exist. Moves between sites and conformers are taken to be faster than the step. One calculator jumped between all these structures, which is the likely cause of any warning on its trajectory's energy.", "known_errors": ["Against 15 barriers of small molecules on Ru, Rh, Ir and NiAl, derived from measurements (three are those of functionals that match molecular beams, one of them RPBE), the mean absolute error was 0.41 eV (46% of the mean size) in rev-vdW-DF2, 0.50 (55%) in r²SCAN+rVV10, 0.35 (39%) in optB88-vdW and 0.16 (18%) in RPBE. On average rev-vdW-DF2 put the 7 from the gas 0.56 eV (77%) too low, the 5 splittings on the surface 0.29 eV (31%) too low and the 3 recombinations 0.28 eV (22%) too high. In rev-vdW-DF2, 29 differences between them of over 0.2 eV (0.87 on average) were 58% off, and 86% had the right sign. So rev-vdW-DF2 missed our pass mark (0.2 eV and 25%, with differences under 50% off and 85% right in sign). RPBE met it. Trends between faces are barely tested. No measured case had a halogen, a precursor or a large ligand, or was on Mo or a silicide.", "A random 162 steps were searched again on PET-MAD alone, about three times as hard and from another seed. In rev-vdW-DF2 its top was over 0.1 eV lower (about 14% of a typical barrier) in 24, and that much higher in 11. Only 10 of the lower ones were converged saddles that lead to the products, and those were at most 0.5 eV lower.", "As a test of the program alone, VASP made r²SCAN+rVV10 single points on the same structures for 1099 steps of smaller fragments without spin. Its barriers differed from our DFT code's by a mean 0.004 eV (0.6% of their mean size), and by at most 0.03."], "outcome": "The top is a saddle that was converged on DFT's forces, with a negative curvature along its mode. DFT relaxations from its two sides gave the structures before and after it. Those could stop at 0.05 eV/Å, so either may be a shelf and no true minimum.", "top_above_the_reactants_eV": {"rev-vdW-DF2": 0.99, "r²SCAN+rVV10": 0.99, "optB88-vdW": 0.96, "RPBE": 1.0, "range": "0.04 eV, 4% of their mean size (0.03 eV without RPBE)"}, "reaction_energy_eV": {"rev-vdW-DF2": -0.84, "r²SCAN+rVV10": -0.98, "optB88-vdW": -0.93, "RPBE": -0.93, "range": "0.14 eV, 15% of their mean size (0.14 eV without RPBE)", "signs": "agree"}, "rates": {"about": "By transition-state theory, at kT/h over the highest in free energy of the top and the two sides, with no tunnelling, diffusion or count of equivalent paths. Where two fragments meet, a constant is per site, and is to be multiplied by both coverages. The adsorbate's atoms vibrate harmonically on a rigid slab, with imaginary modes and those under 50 cm⁻¹ raised to that, which understates the entropy of what is loosely bound.", "°C": [200, 300, 400], "forward": {"rev-vdW-DF2_zero_point_change_to_the_top_eV": -0.09, "rev-vdW-DF2_prefactor_over_the_top_at_300_°C_per_s": "1.3e+13", "log10_rate_constant_per_s": {"rev-vdW-DF2": [3.4, 5.2, 6.4], "r²SCAN+rVV10": [3.4, 5.2, 6.4], "optB88-vdW": [3.8, 5.5, 6.7], "RPBE": [3.3, 5.1, 6.3], "range": [0.5, 0.4, 0.4], "range_without_RPBE": [0.4, 0.3, 0.3]}}, "backward": {"rev-vdW-DF2_zero_point_change_to_the_top_eV": -0.01, "rev-vdW-DF2_prefactor_over_the_top_at_300_°C_per_s": "3.0e+12", "log10_rate_constant_per_s": {"rev-vdW-DF2": [-6.9, -3.5, -1.1], "r²SCAN+rVV10": [-8.4, -4.8, -2.2], "optB88-vdW": [-7.6, -4.1, -1.6], "RPBE": [-8.1, -4.5, -1.9], "range": [1.5, 1.3, 1.1], "range_without_RPBE": [1.5, 1.3, 1.1]}}}, "in_rev-vdW-DF2": {"apart": {"CH3CCHC(CH2)O*": "C to 1 Al (×2); O to 2 Al; C to 3 Al", "CH3*": "C to 1 Al", "CH2C(O)CHC*": "C to 4 Al; C to 1 Al (×2); O to 2 Al"}, "along_the_path": {"before": {"eV_against_the_top_on_the_structures_mesh": -0.96, "parting_C8–C9_Å": 1.55, "bonded": "C to 1 Al (×2); O to 2 Al; C to 3 Al"}, "top": {"eV_against_the_top_on_the_structures_mesh": 0.0, "parting_C8–C9_Å": 2.12, "bonded": "C to 1 Al (×3); O to 2 Al; C to 4 Al"}, "after": {"eV_against_the_top_on_the_structures_mesh": -1.19, "parting_C8–C9_Å": 3.14, "bonded": "C to 1 Al (×3); O to 2 Al; C to 4 Al"}}, "at_the_top": {"bonds_to_the_slab_Å": {"C1–Al(s)": [2.21], "O5–Al(s)": [1.97, 2.08], "C6–Al(s)": [2.23], "C8–Al(s)": [2.09, 2.1, 2.15, 2.44], "C9–Al(s)": [2.24]}, "own_bonds_Å": {"C1–C4": 1.44, "C4–O5": 1.35, "C4–C6": 1.44, "C6–C8": 1.47}, "bader_charge_e": -3.42, "bader_charges_e": {"C1": -0.47, "C4": 0.52, "O5": -1.39, "C6": -0.33, "C8": -1.49, "C9": -0.4}, "work_function_eV": {"clean": 3.87, "with_it": 3.65}, "largest_move_of_a_slab_atom_Å": 0.33, "wavenumbers_cm-1": "522i 112 152 172 182 230 293 300 307 322 374 449 541 638 652 682 705 736 747 873 891 986 1076 1126 1194 1271 1341 1366 1388 1426 2875 2985 2989 3017 3066 3083", "structure_Å": "C1 0.00 0.00 2.28; H2 -0.36 -0.94 2.71; H3 0.87 0.41 2.81; C4 -1.03 0.96 1.98; O5 -2.18 0.46 1.46; C6 -0.82 2.37 1.82; H7 -0.04 2.81 2.45; C8 -1.71 3.21 1.00; C9 -3.13 3.97 2.39; H10 -3.38 2.99 2.81; H11 -4.04 4.61 2.40; H12 -2.35 4.48 2.95; Al(s) 0.65 -0.42 0.22; Al(s) -2.16 -1.10 0.09; Al(s) -2.70 1.66 -0.02; Al(s) 0.14 2.16 -0.18; Al(s) -3.42 4.24 0.18; Al(s) -0.82 4.80 -0.03"}}, "run_times": ["a search for a fragment's poses with the learned potential PET-MAD (102 atoms): 1,013 s on 16 vCPUs (Intel Xeon).", "a search for a step's saddles with the learned potential PET-MAD (102 atoms): 1,840 s on 16 vCPUs (Intel Xeon).", "rev-vdW-DF2 search for a saddle and its ends in our DFT code, with the learned potential PET-MAD choosing the steps, 2 runs (102 atoms): 566 to 920 s each on 16 vCPUs (AMD EPYC, Intel Xeon).", "rev-vdW-DF2 relaxation of a slab in our DFT code (90 atoms): 31 s on 16 vCPUs (AMD EPYC).", "rev-vdW-DF2 single point on a slab in our DFT code, with a search for lower electronic states, 3 runs (90 to 102 atoms): 43 to 650 s each on 16 vCPUs (AMD EPYC, Intel Xeon).", "r²SCAN+rVV10 single point on a slab in our DFT code, with a search for lower electronic states, 2 runs (90 to 102 atoms): 135 to 186 s each on 16 vCPUs (AMD EPYC).", "optB88-vdW single point on a slab in our DFT code, with a search for lower electronic states, 2 runs (90 to 102 atoms): 32 to 78 s each on 16 vCPUs (AMD EPYC, Intel Xeon).", "RPBE single point on a slab in our DFT code, with a search for lower electronic states, 2 runs (90 to 102 atoms): 42 to 50 s each on 16 vCPUs (AMD EPYC).", "searches for saddles and their ends with a learned potential, and not DFT (102 atoms): 26 s on one shared H100.", "rev-vdW-DF2 force constants of an adsorbate by finite differences in our DFT code, 2 runs (102 atoms): 496 to 1,351 s each on 16 vCPUs (AMD EPYC, Intel Xeon)."]}